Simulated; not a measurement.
{"formula": "Ba4GeBr3", "space_group": "P2/c", "property": "Bader charges", "method": {"name": "r²SCAN+rVV10, with Bader's analysis of the density", "program": "our DFT code", "known_error": "In our tests on over 100 crystals, our DFT code's and VASP's mean charges of an element differed by 0.01 e in the median, and by about 0.3 e at most, in perchlorates, where our DFT code's match a calculation with all the electrons."}, "notes": ["A Bader charge is not an oxidation state: in a salt it's usually smaller, and in an alloy it also counts how the atoms share the space.", "Our own script averages the atoms' charges, and gives any maximum of the density on a bond between two like atoms of a non-metal or metalloid to those atoms.", "Electrons between the atoms, as in an electride, count as an atom's unless the density has a maximum there."], "structure": {"cell": {"a": 8.135, "b": 9.47, "c": 8.254, "beta": 109.37}, "sites": [["Ba", "4g", 0.2338, 0.1119, 0.0018], ["Ba", "4g", 0.239, 0.367, 0.4862], ["Ge", "2e", 0, 0.136, 0.25], ["Br", "2e", 0, 0.6262, 0.25], ["Br", "2f", 0.5, 0.3781, 0.25], ["Br", "2f", 0.5, 0.864, 0.25]], "relaxed_in": "r²SCAN+rVV10", "starting_structure": "a calculated one from the Alexandria database"}, "values": {"mean_charges_e": {"Ba": 1.24, "Ge": -2.16, "Br": -0.94}, "mean_basin_volumes_Å3": {"Ba": 31.4, "Ge": 50.7, "Br": 41.2}}, "ground_state": {"method": "r²SCAN+rVV10", "program": "our DFT code", "energy_above_hull_meV_per_atom": 0, "magnetic_order": "none"}, "run_times": {"this_property": ["Our DFT code, r²SCAN+rVV10 single point with Bader charges (16 atoms, 144 k-points): 23 s on 16 vCPUs (AMD EPYC)."]}}